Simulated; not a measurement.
{"kind": "the pinning of a ferroelectric domain wall by a point defect", "material": "PbTiO₃", "phase": "the tetragonal perovskite (P4mm), whose non-polar parent is cubic", "condition": "on its own relaxed lattice", "wall": "head-to-tail 90° wall on (101)", "defect": "Ta in place of Ti, with a charge of +1", "site": "at (0.5, 0.5, 0.5) of the non-polar parent's cell", "method": "Plane-wave PAW DFT at 0 K, with no applied field and no zero-point energy, in our DFT code, whose builds are named with the runs below. The main method is r²SCAN+rVV10, on whose forces the structures were relaxed. The periodic cell has 260 sites and two walls, and is 37 Å long. Its vectors are held at the clean cell's for each place. The defect repeats every 9.6 Å along the wall, one to 89 Å², and every energy is for that area. A uniform background balances its charge, with no correction. Its images make a charged sheet, whose field can attract a wall that is more polarisable than a domain. One wall was put at 7 places, 1.4 Å apart. At each, the defect began on its own site, wherever the switching had carried that, and its diffusion wasn't searched. Deep in a domain the defect lies 10.0 Å or more from either wall. Each time DFT relaxed it, the learned potential PET-MAD then relaxed 11 shaken copies, and DFT tried the lowest other forms that it found, and those from the wall's other places, if any. These walls slide easily, so each was held in place by one weighted sum of the polar shifts about it, with steps that PET-MAD proposed, and the barriers are read from those seven energies, which makes them lower bounds. At the lowest place the wall was then let go. The values in r²SCAN, PBEsol, LDA and HSE06 are single points on the main method's structures, which tend to agree better than separate relaxations would. In one test such points' barriers in the LDA and HSE06 changed by 15 mJ/m² with the cell's length, which is more than this wall's whole barrier, so those aren't given. Our DFT code's energies are on a shifted 2×2×1 k-mesh, at a cutoff of 540 eV (510 in HSE06). Its search for lower electronic states was on for each of those points, which were closed shells, without spin.", "numerical_checks": "For 55 cases in AlN, GaN and ZnO, a cell of 1.5 or 2 times the area, with longer columns, changed 54 bindings by 0.012 eV on average (7% of their mean size, and 0.15 eV at most, though some under 0.04 eV rose by half or more), and one by 0.22 eV, or 46% (GaN's N vacancy with a charge of +3, which took another form in the wider cell). But the barrier through the defect, less the clean wall's, fell in 46 of the 47 that have one, on average by about 100% of its mean size, and in nine enough to change its sign. For three defects in PbTiO₃, at 2.25 times the area, those two changes were 27% and 87%. For six at HfO₂'s Pbca wall, at twice the area, they were 7% and 104%, and for a charged vacancy the second changed sign. At another of HfO₂'s (010) walls three bindings fell by 8 to 38%, most for a charged vacancy that had held the wall partway through a step. So barriers, and such bindings, hold only for the cell that is named. Other walls of fluorites, and the niobates, hadn't been compared so. In 16 cases VASP's bindings on the same structures differed by 4% on average. Three times as many shaken copies changed none of 15 defects in AlN, HfO₂ and PbTiO₃ by over 1 meV, but shakes can miss a lower form altogether. Only fluorites can have had such starts, and the method says if they did. ", "series": ["The head-to-tail 90° wall on (101), in PbTiO₃, on its own relaxed lattice, with a defect at (0.5, 0.5, 0.5) of the non-polar parent's cell, in a supercell of 260 sites, changing the defect"], "lab_check": "No measured barrier or binding energy was found, nor any directly measured wall energy, so those are unchecked. The check on walls' widths was missed. In the main method PbTiO₃'s 90° wall has a width 2ξ of 3.5 Å, against 10 to 15 Å imaged at room temperature (65 to 77% less), and its energy of 70 mJ/m² is 40% above an estimate from those images (both as quoted in arXiv:cond-mat/0109257). Its 180° wall on SrTiO₃'s lattice goes from −90% to +90% in 1.4 cells, against 2 to 3 (arXiv:2209.01912). BaTiO₃'s 90° wall couldn't be compared, since its unstrained tetragonal phase is unstable at 0 K. PbTiO₃'s c/a is 1.086 in the main method and 1.167 in plain r²SCAN, against 1.064 at room temperature (2 and 10% more; doi:10.1107/S2052520616005114). Fe paired with an oxygen vacancy pins walls more than Nb does, as the hardening of PZT suggests (PMC5458888).", "doubts": ["Some of these results are doubtful; see the notes after them."], "frame": "The wall lies in the xy plane, with the domain A above it and B below, and a step moves it upwards, so that B grows. From the non-polar parent, A's cations are shifted against its anions towards +x, and B's towards −x, and at a 90° wall both towards +z as well. A row is a line of atoms along x.", "meanings": "The binding energy is how far the lowest of the wall's places lies below the defect deep in the domain that it prefers. It's about zero or negative for a defect that repels the wall. The highest climb is the largest rise from any place to a later one as the wall passes, where steps beyond those calculated are taken to have the clean barrier.", "binding_energy_eV": {"r²SCAN+rVV10": 0.089, "r²SCAN": 0.089, "PBEsol": 0.078, "LDA": 0.075, "HSE06": 0.09}, "energy_deep_in_B_less_that_deep_in_A_eV": {"r²SCAN+rVV10": 0.002, "r²SCAN": 0.002, "PBEsol": 0.003, "LDA": 0.003, "HSE06": 0.002}, "clean_wall's_barrier_eV": {"r²SCAN+rVV10": 0.043, "r²SCAN": 0.047, "PBEsol": 0.047}, "highest_climb_to_pass_the_defect_upwards_and_downwards_eV": {"r²SCAN+rVV10": [0.134, 0.164], "r²SCAN": [0.138, 0.174], "PBEsol": [0.128, 0.158]}, "as_the_wall_passes": {"states": ["defect deep in A", "wall 4.3 Å below the defect", "wall 2.9 Å below the defect", "wall 1.5 Å below the defect", "wall 0.1 Å below the defect", "wall 1.4 Å above the defect", "wall 2.7 Å above the defect", "wall 4.2 Å above the defect", "defect deep in B"], "energies_eV": {"r²SCAN+rVV10": [0.0, 0.04, 0.076, -0.023, -0.062, -0.089, -0.048, -0.06, 0.002], "r²SCAN": [0.0, 0.044, 0.085, -0.022, -0.059, -0.089, -0.045, -0.061, 0.002], "PBEsol": [0.0, 0.038, 0.08, -0.021, -0.05, -0.078, -0.032, -0.051, 0.003], "LDA": [0.0, 0.056, -0.018, -0.075, -0.05, 0.003], "HSE06": [0.0, 0.059, -0.09, -0.061, 0.002]}}, "in_r²SCAN+rVV10": {"clean_wall_energy_mJ_per_m2": 69, "single_domain": {"lattice_Å": {"a": 3.875, "c": 4.21}, "change_of_polarisation_as_the_wall_passes_by_Berry_phases_µC_per_cm2": 142.2}, "deep_in_A": {"Ta in place of Ti": {"distances_to_the_nearest_counter_ions_Å": [1.84, 1.96, 1.97, 1.97, 1.99, 2.3], "Bader_charge": 2.97}, "furthest_move_of_a_host_atom": "Pb, by 0.15 Å"}, "deep_in_B": {"Ta in place of Ti": {"distances_to_the_nearest_counter_ions_Å": [1.84, 1.96, 1.97, 1.97, 1.98, 2.31], "Bader_charge": 2.97}, "furthest_move_of_a_host_atom": "Pb, by 0.15 Å"}, "at_the_lowest_of_the_wall's_places": {"Ta in place of Ti": {"distances_to_the_nearest_counter_ions_Å": [1.88, 1.93, 1.97, 1.97, 2.02, 2.24], "Bader_charge": 2.98}, "furthest_move_of_a_host_atom": "Pb, by 0.14 Å"}}, "from_the_last_filled_level_to_the_first_empty_one_on_the_k-mesh_deep_in_A_deep_in_B_and_at_the_lowest_place_eV": {"r²SCAN+rVV10": [2.31, 2.3, 2.36], "HSE06": [3.2, 3.19, 3.26], "with_the_walls_and_no_defect": {"r²SCAN+rVV10": 2.36, "HSE06": 3.27}}, "structure_in_r²SCAN+rVV10": {"about": "The atoms within 3.9 Å of the defect at the lowest of the wall's places, in Å from it.", "atoms": ["Ta 0.000 0.000 0.000", "O -1.394 0.000 1.256", "O 1.504 0.000 1.214", "O 0.132 -1.952 -0.225", "O 0.132 1.952 -0.225", "O -1.193 0.000 -1.632", "O 1.602 0.000 -1.569", "Pb -0.047 2.008 -2.779", "Pb -0.047 -2.008 -2.779", "Pb 2.808 2.001 0.182", "Pb 2.807 -2.001 0.182", "Pb -3.046 -1.945 0.153", "Pb -3.046 1.946 0.153", "Pb 0.278 1.958 3.059", "Pb 0.278 -1.958 3.059", "Ti -0.033 -3.893 0.053", "Ti -0.033 3.893 0.053"]}, "notes_on_the_results": {"doubts": ["The potential steps by 0.14 V at the wall, and the periodic cell distorts that, which can move this charged defect's energies by about 0.07 eV."]}, "run_times": ["r²SCAN+rVV10 relaxation of the unit cell in our DFT code, with starts or steps proposed by the learned potential PET-MAD, and its Berry phases (5 atoms): 31 s on 8 vCPUs (AMD EPYC).", "r²SCAN+rVV10 relaxations and elastic bands of a clean wall in our DFT code, with starts or steps proposed by the learned potential PET-MAD (65 atoms): 1,743 s on 8 vCPUs (AMD EPYC).", "r²SCAN+rVV10 single points in our DFT code, with a search for lower electronic states (65 atoms): 338 s on 8 vCPUs (AMD EPYC).", "r²SCAN+rVV10 relaxations of the clean wall in the defect's cell, in our DFT code, with starts or steps proposed by the learned potential PET-MAD (260 atoms): 1,475 s on 32 vCPUs (AMD EPYC).", "r²SCAN+rVV10 relaxations of the defect with the wall at one place, in our DFT code, with starts or steps proposed by the learned potential PET-MAD, 10 runs (260 atoms): 822 to 2,825 s each on 16 vCPUs (AMD EPYC, Intel Xeon, Intel Xeon 6975P-C).", "r²SCAN+rVV10 relaxations in our DFT code, where the defect's forms at the wall's places differed, from each other's: 12 s on 16 vCPUs (Intel Xeon).", "r²SCAN+rVV10 single points in our DFT code, with a search for lower electronic states, 2 runs (260 atoms): 1,454 to 3,637 s each on 16 vCPUs (AMD EPYC, Intel Xeon).", "r²SCAN single points in our DFT code, with a search for lower electronic states, 2 runs (260 atoms): 1,357 to 6,151 s each on 16 vCPUs (AMD EPYC, AMD EPYC 9755).", "PBEsol single points in our DFT code, with a search for lower electronic states, 2 runs (260 atoms): 357 to 825 s each on 16 vCPUs (AMD EPYC).", "LDA single points in our DFT code, with a search for lower electronic states, 2 runs (260 atoms): 306 to 1,302 s each on 16 vCPUs (AMD EPYC, Intel Xeon).", "HSE06 single points in our DFT code, with a search for lower electronic states (260 atoms): 188 s on one H200.", "HSE06 single points in our DFT code, with a search for lower electronic states (260 atoms): 354 s on one H100."]}